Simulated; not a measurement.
{"formula": "Pd5Pt4Ag", "space_group": "P4/mmm", "property": "orbital make-up of the electronic states", "method": {"name": "r²SCAN, with Löwdin's projections of the states", "program": "our DFT code", "known_error": "In our tests on 61 crystals, our DFT code and VASP agreed within 0.05 eV on a centre and 1 point on a share nine times in ten, but another choice of orbitals often changes a share by 10 to 60% of itself, and typically moves a centre by 0.1 eV, or by 0.3 for an early metal's d and 0.7 for a metal's p."}, "notes": ["Our DFT code projects the states on free atoms' orbitals, made orthogonal by Löwdin's method, and our own script averages over energy, so counts and shares are approximate.", "A shell's centre is the mean energy of the middle 80% of its filled states, over all its element's atoms, and its marks are the means around their 10% and 90% points. Its count includes its share of the bonds, so a formally empty shell has one too.", "Energies are from the Fermi level, and states are counted down to −12 eV. A shell may have gaps between its marks, so its centre is a mean and needn't be a level. Weight in a distant band can pull a mark far out, and the centre too.", "Densities of states are of both spins, and are converged to about 5%, except beside narrow peaks and in dips. Those at the Fermi level are averaged over about 0.1 eV, so beside a steep edge they take in its tail.", "The rest of the states lies in shells that aren't named, such as most elements' outer s, or in no orbital, as between the atoms. Most metals' empty p shells aren't projected on, so their neighbours' counts and shares take in part of that weight.", "These states are calculated without spin–orbit coupling, which would split Pt 5d."], "caution": "The crystal's structure or ground state is in some doubt; see the notes after the results.", "values": {"filled_shells": {"Pd 4d": {"electrons_per_atom": 9.3, "centre_eV": -2.64, "lower_mark_eV": -5.2, "upper_mark_eV": -0.5}, "Pt 5d": {"electrons_per_atom": 8.9, "centre_eV": -3.11, "lower_mark_eV": -5.5, "upper_mark_eV": -0.5}, "Ag 4d": {"electrons_per_atom": 9.8, "centre_eV": -4.29, "lower_mark_eV": -5.6, "upper_mark_eV": -2.3}}, "states_at_the_fermi_level_per_eV_per_atom": 1.33, "mean_states_per_eV_per_atom_in_ranges_from_the_fermi_level": {"−1.5 to 0 eV": 1.52, "−0.3 to 0 eV": 1.64, "0 to 0.3 eV": 1.08, "0 to 1.5 eV": 0.48}, "shares_at_the_fermi_level_percent": {"Pd 4d": 48, "Pt 5d": 46, "Ag 4d": 1, "the rest": 6}, "states_at_the_fermi_level_per_eV_per_atom_of_its_element": {"Pd 4d": 1.27, "Pt 5d": 1.54, "Ag 4d": 0.088}}, "structure": {"cell": {"a": 2.773, "c": 19.843}, "sites": [["Pd", "1a", 0, 0, 0], ["Pd", "2g", 0, 0, 0.1979], ["Pd", "2g", 0, 0, 0.3957], ["Pt", "2h", 0.5, 0.5, 0.0992], ["Pt", "2h", 0.5, 0.5, 0.2965], ["Ag", "1d", 0.5, 0.5, 0.5]], "relaxed_in": "r²SCAN", "starting_structure": "a calculated one from the Alexandria database"}, "ground_state": {"method": "r²SCAN", "program": "our DFT code", "energy_above_hull_meV_per_atom": 16, "magnetic_order": "ferromagnetic", "kind_of_order_is_decided_in_this_method": false}, "notes_on_the_results": {"notes": ["Within 1.5 eV of the Fermi level the density of states, per eV and atom and averaged over about 0.1 eV, is highest (1.75) at −0.30 eV. Within 1.5 eV of the Fermi level it is lowest (0.25) at +1.15 eV.", "The remaining notes are on the crystal's structure and ground state.", "The magnetic order is undecided, since the lowest states are too close to rank with confidence. DFT often gives a metal weak moments that the real one lacks, so this one's may not be real.", "The moments vanish in a run with spin–orbit coupling, so the magnetic order that is given may exist only without it."]}, "run_times": {"this_property": ["Our DFT code, r²SCAN single point with density of states, 2 runs (10 atoms, 2,304-point k-mesh for the density of states, spin-polarised): 76 s (507 k-points) and 78 s (1,083 k-points) on 16 vCPUs (AMD EPYC)."]}}